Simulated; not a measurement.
{"material": "amorphous C₃₀Si₂₇N₂₅B₁₈ at 2.286 g/cm³", "family": "covalent amorphous films", "design": {"base": "Si", "second": "C", "second_percent": 30, "third": "B", "third_percent": 18, "fourth": "N", "fourth_percent": 25, "packing": 78}, "nominal_atomic_percent": {"B": 18.0, "C": 30.0, "N": 25.0, "Si": 27.0}, "method": "One cell of this glass, which learned potentials quenched from the melt and DFT then relaxed. One cell's values scatter about the glass's. Springs hindered gas molecules from forming while it was hot, and where there is Si they also hinder any O from bonding to C or H. The density is an input. So fast a quench leaves far more dangling bonds than a real film has, and the composition may really crystallise or unmix. VASP then calculated the cells in r²SCAN+rVV10 at one k-point, without spin. A cell counts as relaxed if no force is over 0.15 eV/Å. A learned potential proposes how the ions follow a strain or a field, and directions in which it slides are pinned. That can leave one cell's modulus a fifth too high. The moduli are Voigt's averages, an upper bound. Neighbours are counted within 0.4 Å of the sum of their covalent radii but not across four-membered rings, and their means are over the atoms other than hydrogen. The mean bond length averages each kind of bond's median, and leaves out bonds to hydrogen. The formation energy is from the elements' crystals and molecules, whose runs had their own cutoff and k-meshes, with no correction. The electrons' responses are plain r²SCAN's. The spectrum is of independent electrons on a finer mesh, with the empty bands raised by HSE06's shift. The index is at 633 nm, from ε∞ in a finite field, with that spectrum's dispersion. A defect's absorption can pull a cell's index below √ε∞.", "check_against_measurements": {"summary": "Against measurements on deposited films, at their measured densities, this method's mean error, and its root-mean-square error in a change, were: Young's modulus 15% high and 31% (9 cases, and 4 with no value); index 31% high and 76% (10 cases, and 7 with no value); dielectric constant κ 4% low and 23% (13 cases, and 1 with no value). Over amorphous materials of all sorts, they were 1% high and 2% for 50 bond lengths, and 1% high and 13% for 53 coordination numbers. The index did no better than predicting no change. No formation energy or thermal conductivity was compared.", "properties": {"Young's modulus": {"bar": "missed, with an error in a change of 31%, against a bar of 22% and 143% for predicting no change", "least_change_taken_as_resolved": "37%"}, "dielectric constant κ": {"bar": "missed, with an error in a change of 23%, against a bar of 15% and 40% for predicting no change", "least_change_taken_as_resolved": "27%"}, "mean bond length": {"bar": "missed, with an error in a change of 2.7% among films, against a bar of 2% and 22% for predicting no change", "least_change_taken_as_resolved": "4%"}, "mean coordination number": {"bar": "missed, with an error in a change of 13% (15% among films), against a bar of 10% and 69% for predicting no change", "least_change_taken_as_resolved": "17%"}}, "failed": {"refractive index": "an error in a change of 76%, against a bar of 3.5% and 18% for predicting no change"}}, "atoms_in_the_cell": {"B": 18, "C": 29, "N": 24, "Si": 26}, "density_g_per_cm3": 2.286, "youngs_modulus_gpa": 196.206, "mean_coordination": 3.381, "mean_bond_length_angstrom": 1.735, "formation_energy_ev_per_atom": -0.192, "pressure_gpa": -6.649, "bulk_modulus_gpa": 119.127, "shear_modulus_gpa": 80.052, "hse06_gap_between_levels_at_gamma_ev": 0.275, "failures": ["It gave no response to a field. Its gap in r²SCAN is under 0.25 eV, which is too narrow for a finite field."], "structure_from_the_learned_potential": {"cubic_cell_side_angstrom": 10.534, "positions_angstrom": {"B": [[6.642, 5.731, 10.206], [8.499, 9.436, 4.576], [1.951, 7.015, 4.36], [10.526, 9.599, 9.651], [5.109, 9.529, 5.487], [9.515, 3.886, 4.064], [3.242, 9.084, 3.496], [5.971, 1.519, 1.655], [8.243, 6.988, 3.212], [6.398, 9.39, 7.727], [1.034, 5.68, 9.82], [10.02, 1.739, 2.87], [5.857, 6.931, 2.161], [3.352, 6.688, 2.297], [3.768, 4.439, 8.234], [4.428, 6.965, 4.694], [5.487, 5.188, 6.423], [1.925, 2.416, 3.712]], "C": [[10.533, 5.389, 5.964], [1.599, 7.739, 9.156], [8.838, 2.626, 3.352], [1.929, 6.894, 1.657], [8.567, 7.774, 4.586], [9.599, 4.219, 5.588], [8.272, 9.313, 0.567], [3.515, 4.083, 9.742], [5.575, 8.046, 5.002], [9.758, 10.08, 8.379], [9.064, 4.061, 0.722], [2.009, 9.308, 2.601], [3.496, 3.64, 0.389], [9.483, 8.931, 0.122], [4.833, 1.228, 0.73], [1.411, 8.2, 1.946], [0.867, 6.118, 0.803], [5.909, 2.148, 3.145], [4.495, 5.407, 5.162], [7.605, 10.297, 3.514], [7.404, 2.101, 5.951], [6.105, 9.693, 9.244], [9.854, 1.876, 9.245], [4.382, 10.118, 4.132], [1.839, 3.419, 4.858], [6.925, 5.377, 5.815], [8.002, 3.983, 8.301], [6.131, 3.654, 2.704], [9.475, 0.91, 8.252]], "N": [[3.141, 2.076, 2.971], [7.387, 8.367, 7.23], [1.27, 8.86, 9.395], [1.873, 6.554, 8.949], [9.944, 0.675, 1.769], [5.147, 4.617, 7.734], [6.81, 6.989, 10.212], [6.09, 4.466, 10.38], [4.624, 6.085, 1.864], [7.389, 1.551, 1.141], [0.347, 4.661, 9.068], [3.356, 7.482, 3.705], [1.136, 7.846, 5.06], [2.746, 4.369, 7.266], [5.644, 10.249, 6.637], [4.414, 2.278, 5.673], [0.81, 1.588, 3.365], [5.888, 8.382, 1.823], [6.875, 6.337, 2.999], [5.671, 2.021, 8.441], [1.74, 1.188, 0.798], [9.195, 6.81, 2.147], [8.988, 10.096, 5.754], [10.421, 4.688, 3.277]], "Si": [[9.096, 8.921, 7.096], [9.016, 1.181, 6.44], [8.015, 4.0, 6.492], [0.22, 0.942, 10.529], [0.307, 2.815, 6.064], [5.954, 9.239, 3.373], [7.938, 3.138, 1.762], [7.423, 1.632, 4.114], [4.412, 1.519, 4.025], [10.184, 7.294, 5.694], [9.999, 5.238, 1.702], [3.424, 3.826, 5.714], [3.238, 1.915, 1.21], [5.717, 1.532, 6.709], [6.617, 8.574, 0.134], [1.195, 0.347, 2.24], [1.131, 5.153, 4.42], [8.254, 0.174, 1.743], [0.988, 4.523, 7.445], [9.396, 3.686, 9.478], [5.064, 4.462, 1.279], [6.195, 5.075, 4.06], [7.126, 7.372, 5.786], [5.537, 0.797, 9.66], [6.306, 3.713, 8.76], [10.324, 7.667, 1.208]]}}, "structure_relaxed_by_dft": {"cubic_cell_side_angstrom": 10.534, "positions_angstrom": {"B": [[6.618, 5.715, 10.223], [8.488, 9.41, 4.553], [1.991, 7.003, 4.37], [10.513, 9.559, 9.607], [5.138, 9.506, 5.49], [9.524, 3.876, 4.054], [3.255, 9.085, 3.538], [5.933, 1.518, 1.667], [8.236, 6.983, 3.21], [6.446, 9.389, 7.73], [1.025, 5.743, 9.802], [9.988, 1.769, 2.891], [5.865, 6.888, 2.171], [3.351, 6.686, 2.298], [3.775, 4.464, 8.232], [4.459, 6.962, 4.682], [5.493, 5.177, 6.425], [1.894, 2.43, 3.719]], "C": [[0.007, 5.419, 5.949], [1.61, 7.816, 9.149], [8.811, 2.641, 3.351], [1.938, 6.923, 1.636], [8.571, 7.765, 4.564], [9.599, 4.207, 5.574], [8.266, 9.317, 0.55], [3.498, 4.112, 9.761], [5.599, 8.029, 5.014], [9.754, 10.091, 8.352], [9.077, 4.039, 0.717], [2.026, 9.328, 2.629], [3.465, 3.63, 0.399], [9.507, 9.024, 0.111], [4.803, 1.213, 0.731], [1.446, 8.236, 1.924], [0.863, 6.154, 0.783], [5.876, 2.13, 3.141], [4.505, 5.394, 5.174], [7.584, 10.275, 3.517], [7.401, 2.095, 5.948], [6.164, 9.698, 9.265], [9.868, 1.882, 9.213], [4.383, 10.108, 4.161], [1.832, 3.417, 4.868], [6.937, 5.368, 5.852], [8.014, 3.937, 8.3], [6.085, 3.63, 2.72], [9.486, 0.919, 8.207]], "N": [[3.105, 2.056, 2.967], [7.43, 8.368, 7.236], [1.322, 8.959, 9.409], [1.852, 6.629, 8.923], [9.907, 0.687, 1.788], [5.159, 4.62, 7.745], [6.842, 6.965, 10.203], [6.062, 4.45, 10.374], [4.608, 6.065, 1.866], [7.352, 1.54, 1.133], [0.361, 4.696, 9.058], [3.393, 7.478, 3.7], [1.177, 7.857, 5.051], [2.744, 4.363, 7.278], [5.669, 10.233, 6.647], [4.411, 2.267, 5.686], [0.772, 1.602, 3.388], [5.907, 8.344, 1.83], [6.884, 6.302, 2.999], [5.69, 2.015, 8.454], [1.673, 1.175, 0.79], [9.192, 6.819, 2.133], [9.012, 10.094, 5.715], [10.443, 4.666, 3.265]], "Si": [[9.132, 8.907, 7.045], [9.042, 1.182, 6.384], [8.017, 3.947, 6.458], [0.107, 0.957, 0.097], [0.302, 2.807, 6.026], [5.942, 9.215, 3.385], [7.923, 3.137, 1.763], [7.405, 1.626, 4.111], [4.39, 1.498, 4.039], [10.205, 7.302, 5.655], [10.013, 5.237, 1.7], [3.427, 3.823, 5.701], [3.202, 1.865, 1.215], [5.729, 1.518, 6.711], [6.604, 8.541, 0.146], [1.197, 0.35, 2.297], [1.137, 5.155, 4.427], [8.209, 0.174, 1.782], [0.963, 4.535, 7.411], [9.435, 3.729, 9.478], [5.039, 4.438, 1.295], [6.184, 5.07, 4.083], [7.155, 7.351, 5.795], [5.578, 0.798, 9.687], [6.289, 3.689, 8.763], [10.342, 7.689, 1.227]]}}, "run_times": ["melt and quenches on learned NEPs in LAMMPS, and an anneal on PET-MAD-S 1.6, 6 runs (97 to 103 atoms): 4,719 to 5,438 s each on 4 vCPUs (AMD EPYC).", "r²SCAN+rVV10 relaxation in VASP, 6 runs (97 to 103 atoms): 478 to 3,373 s each on 16 vCPUs (AMD EPYC, Intel Xeon).", "r²SCAN response to a field in VASP, 2 runs (97 to 99 atoms): 1,962 to 2,216 s each on 16 vCPUs (AMD EPYC).", "r²SCAN response to a field in VASP (again, by damped steps, as the Born charges had missed their sum rule), 2 runs (97 to 99 atoms): 3,519 to 4,771 s each on 16 vCPUs (AMD EPYC).", "r²SCAN+rVV10 force constants in VASP, 2 runs (97 to 99 atoms): 340 to 974 s each on 16 vCPUs (AMD EPYC, Intel Xeon).", "r²SCAN+rVV10 elastic constants in VASP, 6 runs (97 to 103 atoms): 687 to 2,930 s each on 16 vCPUs (AMD EPYC, Intel Xeon).", "HSE06 levels in VASP, 4 runs (97 to 103 atoms): 79 to 845 s each on 16 vCPUs (AMD EPYC).", "r²SCAN optical spectrum in VASP, 4 runs (97 to 103 atoms): 217 to 500 s each on 16 vCPUs (Intel Xeon).", "r²SCAN response to a field in VASP, with no result, 2 runs: 48 to 57 s each on 16 vCPUs (Intel Xeon)."]}